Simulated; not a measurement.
{"series": "Loss of CH2SiMe3 from Si(CH2SiMe3)Z3 as a radical, in the gas", "what_changes": "the ligand Z, which stays", "about": "These values are gathered from the members' own records, and the series may have further members that aren't given here. A pair of members is compared in the methods that have both. The methods disagree on it if two put it in opposite orders, each by more than any stated margin, and it's otherwise too close to tell if one is within that margin. Signs are counted likewise. A percentage is null where the mean size is within the margin. Agreement between methods doesn't show that they're right.", "quantities": [{"quantity": "the reaction's enthalpy at 298 K, in kJ/mol", "methods_and_checks": ["Single points, in Gaussian bases, on PBE0-D3(BJ) structures, with shared vibrational and spin–orbit terms. CCSD(T) is in a triple-zeta basis, with MP2's correction to quadruple zeta. A member may never have been made. The check that follows covers only the members that are marked as within it. On 36 measured main-group bond enthalpies (nearly all to H, halogens or alkyls, and none of them to Ga or In), ωB97M-V is off by a mean of 10 kJ/mol (3.1%), and passes the marks that were set beforehand."], "members": [{"member": "SiH3(CH2SiMe3) (Z = H)", "note": "It's within the check.", "ωB97M-V": 375.0, "PBE0-D3(BJ)": 357.4, "r²SCAN-D4": 339.0, "ωB97M(2)": 375.0, "CCSD(T)": 365.9}, {"member": "SiMe3(CH2SiMe3) (Z = Me)", "note": "It's within the check.", "ωB97M-V": 394.0, "PBE0-D3(BJ)": 370.7, "r²SCAN-D4": 353.2, "ωB97M(2)": 391.6, "CCSD(T)": 384.2}, {"member": "Si(CH2SiMe3)F3 (Z = F)", "note": "It's within the check.", "ωB97M-V": 438.8, "PBE0-D3(BJ)": 417.3, "r²SCAN-D4": 401.2, "ωB97M(2)": 434.1, "CCSD(T)": 429.5}, {"member": "Si(CH2SiMe3)Cl3 (Z = Cl)", "note": "It's within the check.", "ωB97M-V": 404.9, "PBE0-D3(BJ)": 383.8, "r²SCAN-D4": 363.2, "ωB97M(2)": 405.7, "CCSD(T)": 397.4}, {"member": "Si(CH2SiMe3)(NMe2)3 (Z = NMe2, dimethylamido)", "note": "It's within the check.", "ωB97M-V": 400.8, "PBE0-D3(BJ)": 373.8, "r²SCAN-D4": 352.2, "ωB97M(2)": 395.4, "CCSD(T)": 388.8}, {"member": "Si(CH2SiMe3)(OMe)3 (Z = OMe, methoxo)", "note": "It's within the check.", "ωB97M-V": 422.0, "PBE0-D3(BJ)": 397.5, "r²SCAN-D4": 378.8, "ωB97M(2)": 417.3, "CCSD(T)": 411.8}], "agreement": {"margin": 4.0, "all methods": {"on_each_member's_sign": {"agree": 6, "disagree": 0}, "on_each_pair's_order": {"agree": 14, "disagree": 0, "too_close_to_tell": 1}}, "PBE0-D3(BJ) against ωB97M-V": {"on_each_member's_sign": {"agree": 6, "disagree": 0}, "on_each_pair's_order": {"agree": 14, "disagree": 0, "too_close_to_tell": 1}, "mean_difference": -22.5, "mean_absolute_difference_as_percent_of_the_mean_size": 5.5, "mean_absolute_difference_in_changes_between_members_as_percent_of_their_mean_size": 14.5}, "r²SCAN-D4 against ωB97M-V": {"on_each_member's_sign": {"agree": 6, "disagree": 0}, "on_each_pair's_order": {"agree": 14, "disagree": 0, "too_close_to_tell": 1}, "mean_difference": -41.3, "mean_absolute_difference_as_percent_of_the_mean_size": 10.2, "mean_absolute_difference_in_changes_between_members_as_percent_of_their_mean_size": 19.8}, "ωB97M(2) against ωB97M-V": {"on_each_member's_sign": {"agree": 6, "disagree": 0}, "on_each_pair's_order": {"agree": 14, "disagree": 0, "too_close_to_tell": 1}, "mean_difference": -2.73, "mean_absolute_difference_as_percent_of_the_mean_size": 0.7, "mean_absolute_difference_in_changes_between_members_as_percent_of_their_mean_size": 11.6}, "CCSD(T) against ωB97M-V": {"on_each_member's_sign": {"agree": 6, "disagree": 0}, "on_each_pair's_order": {"agree": 15, "disagree": 0}, "mean_difference": -9.65, "mean_absolute_difference_as_percent_of_the_mean_size": 2.4, "mean_absolute_difference_in_changes_between_members_as_percent_of_their_mean_size": 6.5}}}, {"quantity": "the length of the bond that breaks, in Å", "methods_and_checks": ["Relaxed in PBE0-D3(BJ), in the DFT code. On 33 measured gas-phase bond lengths, PBE0-D3(BJ) is off by a mean of 0.009 Å (0.5%), and passes the marks that were set beforehand."], "members": [{"member": "SiH3(CH2SiMe3) (Z = H)", "PBE0-D3(BJ)": 1.866}, {"member": "SiMe3(CH2SiMe3) (Z = Me)", "PBE0-D3(BJ)": 1.877}, {"member": "Si(CH2SiMe3)F3 (Z = F)", "PBE0-D3(BJ)": 1.817}, {"member": "Si(CH2SiMe3)Cl3 (Z = Cl)", "PBE0-D3(BJ)": 1.83}, {"member": "Si(CH2SiMe3)(NMe2)3 (Z = NMe2, dimethylamido)", "PBE0-D3(BJ)": 1.867}, {"member": "Si(CH2SiMe3)(OMe)3 (Z = OMe, methoxo)", "PBE0-D3(BJ)": 1.842}]}]}